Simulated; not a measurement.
{"material": "amorphous Si₈₁N₁₉ at 2.513 g/cm³", "nominal_atomic_percent": {"N": 19.0, "Si": 81.0}, "how_its_cells_were_made": "Learned potentials (NEPs) cooled 6 melts of about 100 atoms (starting temperature 2600 to 3100 K) at 5.2 to 86 K/ps, at the stated density. Of several coolings of each, the amorphous one of lowest energy was annealed by the learned potential PET-MAD. The amorphous ones were 6 from NEP89. VASP, in r²SCAN+rVV10 without spin, then relaxed each glass's atoms at 0 K. Springs hindered gas molecules from forming while it was hot. The density is an input. So fast a quench leaves far more dangling bonds than a real film has, and the composition may really crystallise or unmix.", "cell": "Number 2 of 6. One cell's values scatter about the glass's.", "atoms_in_the_cell": {"N": 18, "Si": 79}, "structure": {"method": "A learned potential's quench, last relaxed in r²SCAN+rVV10 by our DFT code.", "cubic_cell_side_angstrom": 11.775, "positions_angstrom": {"N": [[11.04, 8.08, 4.47], [8.6, 9.55, 5.04], [7.57, 2.78, 10.52], [6.8, 11.07, 3.15], [1.62, 5.75, 8.02], [1.51, 6.66, 5.54], [4.96, 1.21, 4.04], [4.24, 0.3, 1.55], [3.87, 8.26, 5.64], [5.92, 10.34, 5.71], [11.38, 9.6, 2.12], [9.57, 8.33, 0.52], [2.43, 2.67, 2.31], [0.68, 8.14, 11.71], [4.21, 10.16, 3.46], [11.05, 5.96, 1.03], [1.92, 8.66, 3.58], [2.24, 10.08, 1.21]], "Si": [[0.63, 11.33, 4.83], [4.78, 5.07, 6.4], [8.68, 1.85, 9.48], [4.69, 2.04, 9.26], [2.27, 11.01, 8.17], [4.99, 10.08, 10.87], [11.52, 1.55, 3.93], [9.48, 9.65, 6.6], [3.56, 1.93, 1.25], [4.3, 10.01, 8.61], [8.82, 11.42, 10.17], [2.15, 1.26, 11.3], [4.46, 7.81, 11.2], [10.88, 7.33, 11.71], [8.04, 10.17, 8.39], [9.32, 8.3, 4.05], [9.27, 4.59, 3.87], [6.05, 2.5, 3.48], [7.02, 5.93, 6.52], [8.3, 2.42, 4.02], [9.78, 4.87, 1.57], [0.16, 2.88, 5.87], [2.4, 3.34, 5.48], [7.36, 10.75, 4.8], [5.49, 5.68, 10.02], [10.76, 2.92, 9.57], [11.14, 11.13, 10.78], [2.07, 7.43, 10.83], [4.32, 9.88, 5.18], [6.03, 10.95, 7.38], [2.03, 4.41, 9.05], [8.05, 11.11, 1.9], [6.21, 1.88, 11.14], [2.66, 7.48, 4.61], [4.38, 5.13, 0.38], [4.33, 4.22, 8.62], [7.93, 8.12, 9.51], [7.68, 5.63, 0.91], [3.1, 9.27, 2.48], [0.75, 2.62, 8.15], [5.16, 4.48, 4.12], [6.94, 11.39, 11.57], [11.33, 8.3, 7.79], [7.55, 4.53, 10.62], [0.83, 5.29, 1.49], [2.7, 6.08, 2.69], [3.05, 3.94, 3.37], [6.2, 7.15, 8.29], [5.08, 11.58, 2.99], [9.64, 9.29, 1.95], [4.06, 1.52, 5.55], [10.75, 11.57, 6.5], [11.62, 1.59, 11.27], [5.71, 1.49, 7.28], [2.35, 5.46, 6.48], [1.87, 7.45, 8.46], [2.48, 1.3, 9.05], [11.76, 10.59, 8.5], [7.91, 7.87, 0.07], [7.91, 2.24, 7.33], [11.59, 7.03, 5.79], [4.48, 7.31, 1.72], [5.5, 3.15, 1.2], [2.16, 5.09, 11.32], [8.68, 0.82, 5.73], [0.3, 9.29, 3.69], [9.54, 1.13, 2.59], [7.91, 6.46, 4.38], [10.46, 2.62, 1.13], [10.12, 7.13, 9.46], [6.27, 6.12, 2.76], [2.71, 11.4, 5.93], [8.71, 4.45, 7.2], [3.31, 11.17, 0.35], [10.58, 4.83, 5.78], [0.6, 9.71, 0.68], [4.04, 7.95, 7.44], [9.51, 4.92, 9.35], [0.7, 3.05, 2.35]]}}, "density": {"method": "It's an input.", "g_per_cm3": 2.51}, "pressure": {"method": "The static pressure at that density, in r²SCAN+rVV10 by our DFT code.", "known_error": "It was within 1.5 GPa of VASP's in 19 films. It depends on the quench, and isn't a prediction of a deposited film's stress.", "gpa": 0.3}, "thermal_conductivity": {"method": "Calculated by the harmonic theory of Allen and Feldman, in r²SCAN+rVV10 without spin, by our plane-wave PAW DFT code. That relaxed the cell's atoms again at its volume, to 0.003 eV/Å, and found its force constants by perturbation theory, at 500 eV and the k-point (¼, ¼, ¼). They were interpolated to 4×4×4 wavevectors. The long-ranged forces of the Born charges are left out in this cell, where the filled and empty levels at that k-point, which may be a defect's, lie within 0.5 eV, and the levels there are smeared by 0.05 eV. A mode's diffusivity sums its couplings to the others by the heat flux, and we gave that sum's delta function a Gaussian's standard deviation of 1.3 meV, which is four spacings of the lower half of the modes. The modes have Bose–Einstein statistics, and the structure is frozen at every temperature. Anharmonicity, the long free paths of sound waves, any electrons' heat and a film's interfaces are left out.", "known_error": "It failed its check, and can read far too low. For 17 films of silicon nitride, silicon and carbon at room temperature, it gave a median 0.7 of the measured value, and 0.4 to 1.0 for eight in ten. It told them apart no better than one constant does. Hydrogenated silicon came out at a third of the measured value, and a bulk diamond-like carbon at under a tenth. Three carbon films read 0.8 to 1.5 at room temperature, and 0.4 to 0.9 at 100 K.", "cautions": ["Some of these results are doubtful; see the notes after them."], "at_300_k_w_per_m_k": 0.823, "along_x_y_and_z_at_300_k_w_per_m_k": [0.9, 0.726, 0.843], "by_temperature_w_per_m_k": {"100 K": 0.453, "150 K": 0.623, "200 K": 0.723, "250 K": 0.784, "300 K": 0.823, "400 K": 0.867, "500 K": 0.889, "600 K": 0.902}, "notes_on_the_results": {"cautions": ["In this cell, halving or doubling the Gaussian changes the value at 100 K by 15%."]}}, "run_times": ["r²SCAN+rVV10 relaxation, perturbation theory and Allen–Feldman sums in our DFT code (97 atoms): 664 s on 16 vCPUs (AMD EPYC)."]}